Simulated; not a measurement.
{"guest": "P", "face": "C54-TiSi₂(131)", "about": "P on the face and between the atoms under it. That bears on whether it gathers at the face of a growing film of TiSi2, or is buried in it. The face was cut from the crystal with a = 4.81, b = 8.27, c = 8.54 Å, with Si and Ti outermost.", "coverage": "1 P atom in the cell, or 1.4 on each nm²", "method": "Plane-wave PAW DFT in VASP 6.6.1, with its usual datasets at 450 eV. rev-vdW-DF2 made the structures, from the proposals of the learned potential PET-MAD. RPBE, BEEF-vdW and r²SCAN+rVV10 are single points on those, with all lengths scaled to each one's own lattice. The face is an ideal one, in a small cell with no other defect, and energies are electronic unless they say otherwise. The slab is Ti20Si40, 9.8 Å thick with its lowest 18 atoms held, in a cell of 0.74 nm² by 23.3 Å. Its k-mesh is 3×2 shifted for structures and 4×4 shifted for energies, which are extrapolated from a Gaussian smearing of 0.2 eV, and have a dipole correction. The slab's runs have no spin, and each state was tested for a magnet from one start in rev-vdW-DF2. Against rev-vdW-DF2's, lengths are +0.7% in RPBE, -0.1% in BEEF-vdW, -0.4% in r²SCAN+rVV10. A depth is measured from the surface that a ball of radius 4 Å traces as it rolls over the film's nuclei. An atom is on the face where that is negative, shallow down to 2.15 Å, and deep from there to 4.3 Å.", "search": "PET-MAD relaxed 224 starts of the atom, on the face and under it, and found 15 minima that leave the other atoms on their sites. DFT relaxed the lowest few of each zone, and also started in up to three shallow holes where PET-MAD has no minimum. A zone's state is the lowest that ended there. Any structure in which whole planes of the film had slid was set aside, even if lower, since these values are for the unfaulted film. PET-MAD then tried 96 bands between near minima, and 48 pushes of the atom. A top is the highest saddle that DFT converged on the lowest route that was found between two states, and was followed down on both sides. A route may begin at any site on the face whose depth is less than −0.8 Å, since moves along the face are taken to be easier. A lower state or route may exist, and a hop this near the face needn't have the bulk's barrier. Last, as a test, each buried state with a film atom over 0.6 Å off its clean site was shaken at random, by about 0.08 Å an atom, and relaxed again. One such shake can miss an unstable state.", "known_errors": ["Our check against measurements, mostly quoted ones, had only lone atoms in pure metals, with no halogen and only two on a lattice site. It added the interstitials' zero-point energies. For the deepest H's energy against the enthalpy of solution in the bulk, in 14 cases (H), rev-vdW-DF2 was off by a mean 0.11 eV (24% of their mean size), and by 21% in the changes between them, which met our mark. The first figure is 42% in RPBE, 52% in BEEF-vdW and 23% in r²SCAN+rVV10. For the face's state against the deepest, beside the enthalpy of segregation, in 15 cases (C, S, Si and H), rev-vdW-DF2 was off by a mean 0.29 eV (23% of their mean size), and by 56% in the changes between them, which missed our mark. The first figure is 25% in RPBE, 25% in BEEF-vdW and 30% in r²SCAN+rVV10. Those on a lattice site were off by 0.70 eV (50%) and 0.75 eV (79%), against measurements that we had marked beforehand as weak.", "For the barriers against measured ones, most of which are of diffusion in the bulk and were set beside the inner hop's, in 15 cases (C, H, N and O), rev-vdW-DF2 was off by a mean 0.24 eV (18% of their mean size), and by 34% in the changes between them, which missed our mark. The first figure is 17% in RPBE, 19% in BEEF-vdW and 19% in r²SCAN+rVV10.", "In random samples, the differences between a case's states and tops moved by a mean 0.01 eV (1% of their mean size) and at most 0.10 eV, in 174 cases, with two more k-points each way in rev-vdW-DF2. Lone atoms' formation energies then moved by a mean 0.01 eV (1% of their mean size) and at most 0.14 eV, in 171 cases. The Bader charges' grid wasn't tested.", "Our DFT code, a second code with its own datasets, differed on the energies between states and tops by a mean 0.02 eV (1% of their mean size) and at most 0.14 eV, in 122 cases, and in r²SCAN+rVV10 by a mean 0.02 eV (1% of their mean size) and at most 0.15 eV, in 122 cases. It didn't repeat the formation energies.", "On lattice sites, a larger slab moved those differences in rev-vdW-DF2 by a mean 0.11 eV (13% of their mean size) and at most 0.53 eV, in 18 cases, and the formation energies by a mean 0.09 eV (5% of their mean size) and at most 0.59 eV, in 20 cases.", "Between the atoms, a larger slab moved those differences in rev-vdW-DF2 by a mean 0.08 eV (4% of their mean size) and at most 0.37 eV, in 9 cases, and the formation energies by a mean 0.05 eV (4% of their mean size) and at most 0.20 eV, in 9 cases.", "With three times the starts, on the same potential, 1 of 119 states and 1 of 15 tops were new or over 0.05 eV lower."], "states": {"on the face": {"formation_energy_eV": {"from": "PH3 less 3/2 H2, in the gas", "rev-vdW-DF2": -1.79, "RPBE": -1.36, "BEEF-vdW": -1.7, "r²SCAN+rVV10": -1.75, "range": "0.43 eV, 26% of their mean size", "signs": "agree"}, "in_rev-vdW-DF2": {"depth_Å": -1.9, "height_over_the_clean_face's_outermost_atoms_Å": 1.13, "nearest_neighbours_Å": {"Si": [2.33, 2.37, 2.61], "Ti": [2.73, 2.8]}, "bader_charge_e": -1.0, "largest_move_of_a_film_atom_Å": 0.15, "strain_energy_of_the_film_without_its_guests_on_the_structures_mesh_eV": 0.17, "wavenumbers_cm-1": "139 205 296", "it_and_its_neighbours_Å": "P 0.00 0.00 1.13; Si -1.26 0.67 -0.71; Si 1.03 -1.75 -0.10; Si 1.81 0.63 -0.64; Ti -1.76 -1.72 -0.05; Ti 0.28 2.54 -0.01"}}, "shallow": {"formation_energy_eV": {"from": "PH3 less 3/2 H2, in the gas", "rev-vdW-DF2": 1.92, "RPBE": 2.39, "BEEF-vdW": 2.16, "r²SCAN+rVV10": 2.37, "range": "0.47 eV, 21% of their mean size", "signs": "agree"}, "energy_over_that_on_the_face_eV": {"rev-vdW-DF2": 3.71, "RPBE": 3.75, "BEEF-vdW": 3.86, "r²SCAN+rVV10": 4.12, "range": "0.41 eV, 11% of their mean size", "signs": "agree"}, "in_rev-vdW-DF2": {"depth_Å": 0.93, "height_over_the_clean_face's_outermost_atoms_Å": -1.21, "nearest_neighbours_Å": {"Si": [2.29, 2.45, 2.46, 2.64, 2.69], "Ti": [2.3, 2.53, 2.71]}, "bader_charge_e": -1.24, "largest_move_of_a_film_atom_Å": 1.45, "strain_energy_of_the_film_without_its_guests_on_the_structures_mesh_eV": 3.37, "wavenumbers_cm-1": "171 205 421", "it_and_its_neighbours_Å": "P 0.00 0.00 -1.21; Si -0.90 0.55 -3.24; Ti 1.28 -0.01 0.69; Si -0.71 1.86 0.22; Si -2.34 -0.25 -0.49; Ti -1.34 -1.87 -2.26; Si 1.41 -1.97 -2.26; Si 0.27 -2.38 0.01; Ti 0.68 2.42 -2.21"}}, "deep": {"formation_energy_eV": {"from": "PH3 less 3/2 H2, in the gas", "rev-vdW-DF2": 2.27, "RPBE": 2.74, "BEEF-vdW": 2.59, "r²SCAN+rVV10": 2.64, "range": "0.47 eV, 18% of their mean size", "signs": "agree"}, "energy_over_that_on_the_face_eV": {"rev-vdW-DF2": 4.06, "RPBE": 4.1, "BEEF-vdW": 4.29, "r²SCAN+rVV10": 4.39, "range": "0.33 eV, 8% of their mean size", "signs": "agree"}, "in_rev-vdW-DF2": {"depth_Å": 3.16, "height_over_the_clean_face's_outermost_atoms_Å": -3.41, "nearest_neighbours_Å": {"Si": [2.2, 2.34, 2.37, 2.67], "Ti": [2.25, 2.43, 2.66]}, "bader_charge_e": -1.43, "largest_move_of_a_film_atom_Å": 1.09, "strain_energy_of_the_film_without_its_guests_on_the_structures_mesh_eV": 2.98, "wavenumbers_cm-1": "222 263 482", "it_and_its_neighbours_Å": "P 0.00 0.00 -3.41; Si -1.43 0.49 -5.01; Ti 0.44 -0.45 -1.26; Si 1.81 0.35 -4.86; Si 1.04 1.97 -2.62; Ti 0.25 -1.65 -5.18; Ti -1.70 1.94 -2.77; Si -1.03 -2.35 -2.68"}}}, "barriers": {"rates": "By transition-state theory for one atom, at kT/h over the highest in free energy of the top and the two states, with no tunnelling or count of equivalent paths. Only that atom vibrates, harmonically and as in rev-vdW-DF2, with modes under 50 cm⁻¹ raised to that. At a top it has the two modes across its own motion.", "°C": [200, 300, 400], "from the face to the shallow state": {"route": "PET-MAD's route has 3 saddles, of which DFT tried the highest 2. DFT tried the tops of 2 routes.", "inward": {"barrier_eV": {"rev-vdW-DF2": 3.9, "RPBE": 3.88, "BEEF-vdW": 4.09, "r²SCAN+rVV10": 4.26, "range": "0.38 eV, 9% of their mean size"}, "rev-vdW-DF2_zero_point_change_to_the_top_eV": 0.0, "rev-vdW-DF2_prefactor_at_300_°C_per_s": "2.7e+12", "log10_rate_constant_per_s": {"rev-vdW-DF2": [-29.1, -21.8, -16.7], "RPBE": [-28.9, -21.7, -16.6], "BEEF-vdW": [-31.1, -23.5, -18.2], "r²SCAN+rVV10": [-33.0, -25.0, -19.5], "range": [4.1, 3.3, 2.9]}}, "outward": {"no_single_barrier_or_rate": "On PET-MAD the route passes a minimum 3.3 eV under this state, at a depth of 0.2 Å, from which it has to climb 1.1 eV. If it is that deep, it would hold the atom, and the top's height wouldn't give the time that this way takes.", "top_over_this_state_eV": {"rev-vdW-DF2": 0.19, "RPBE": 0.13, "BEEF-vdW": 0.23, "r²SCAN+rVV10": 0.14, "range": "0.10 eV, 58% of their mean size"}}, "top_in_rev-vdW-DF2": {"depth_Å": 0.83, "height_over_the_clean_face's_outermost_atoms_Å": -1.05, "nearest_neighbours_Å": {"Si": [2.28, 2.3, 2.44, 2.51], "Ti": [2.28, 2.49]}, "bader_charge_e": -1.41, "largest_move_of_a_film_atom_Å": 1.24, "strain_energy_of_the_film_without_its_guests_on_the_structures_mesh_eV": 3.59, "wavenumbers_cm-1": "224 410", "it_and_its_neighbours_Å": "P 0.00 0.00 -1.05; Si -0.52 0.53 -3.20; Ti 1.85 0.08 0.28; Si -1.90 -0.18 0.25; Si -0.36 2.03 0.27; Ti -1.02 -1.91 -2.28; Si 0.62 -2.23 -0.08"}, "minima_on_its_two_sides_in_rev-vdW-DF2": {"outer": {"is": "with one of the film's atoms moved by over 1.5 Å", "depth_Å": 0.24, "eV_against_the_top_on_the_structures_mesh": -3.52}, "inner": {"is": "shallow", "depth_Å": 0.85, "eV_against_the_top_on_the_structures_mesh": -0.23}}}, "from the shallow state to the deep state": {"route": "PET-MAD's route has 6 saddles, of which DFT tried the highest 2. DFT tried the tops of 3 routes.", "inward": {"no_single_barrier_or_rate": "In rev-vdW-DF2 on the structures' mesh, the route passes a minimum 3.29 eV under this state, at a depth of 0.2 Å, from which it has to climb 3.80 eV. That minimum would hold the atom, and the top's height wouldn't give the time that this way takes.", "top_over_this_state_eV": {"rev-vdW-DF2": 0.45, "RPBE": 0.41, "BEEF-vdW": 0.49, "r²SCAN+rVV10": 0.24, "range": "0.25 eV, 63% of their mean size"}}, "outward": {"no_single_barrier_or_rate": "In rev-vdW-DF2 on the structures' mesh, the route passes a minimum 3.70 eV under this state, at a depth of 0.2 Å, from which it has to climb 3.38 eV. That minimum would hold the atom, and the top's height wouldn't give the time that this way takes.", "top_over_this_state_eV": {"rev-vdW-DF2": 0.09, "RPBE": 0.06, "BEEF-vdW": 0.07, "r²SCAN+rVV10": -0.02, "range": "0.11 eV, of values near zero"}}, "top_in_rev-vdW-DF2": {"depth_Å": 3.32, "height_over_the_clean_face's_outermost_atoms_Å": -3.64, "nearest_neighbours_Å": {"Si": [2.22, 2.26, 2.26], "Ti": [2.32, 2.64, 2.7]}, "bader_charge_e": -1.55, "largest_move_of_a_film_atom_Å": 0.8, "strain_energy_of_the_film_without_its_guests_on_the_structures_mesh_eV": 3.33, "wavenumbers_cm-1": "292 407", "it_and_its_neighbours_Å": "P 0.00 0.00 -3.64; Si -1.78 -0.14 -4.96; Si 1.64 -0.38 -5.15; Si 0.52 1.56 -2.09; Ti 0.00 -1.03 -1.56; Ti -0.10 -2.22 -5.05; Ti -2.12 1.41 -2.73"}, "minima_on_its_two_sides_in_rev-vdW-DF2": {"outer": {"is": "with one of the film's atoms moved by over 1.5 Å", "depth_Å": 2.73, "eV_against_the_top_on_the_structures_mesh": -2.73}, "inner": {"is": "deep", "depth_Å": 3.16, "eV_against_the_top_on_the_structures_mesh": -0.1}}}}, "doubts": ["Some of these results are doubtful; see the notes after them."], "notes_on_the_results": {"doubts": ["The shallow state has one of the film's atoms 1.5 Å off its site, so its energy includes that rearrangement.", "The shallow state isn't the lowest that was found. A structure with one of the film's atoms moved by over 1.5 Å lies 3.29 eV lower, in rev-vdW-DF2 on the structures' mesh, and such structures weren't sought for themselves.", "The deep state isn't the lowest that was found. A structure with one of the film's atoms moved by over 1.5 Å lies 3.76 eV lower, in rev-vdW-DF2 on the structures' mesh, and such structures weren't sought for themselves."]}, "run_times": ["rev-vdW-DF2 single points on a crystal at several volumes in VASP (6 atoms): 784 s on 16 vCPUs (AMD EPYC).", "RPBE single points on a crystal at several volumes in VASP (6 atoms): 281 s on 16 vCPUs (AMD EPYC).", "BEEF-vdW single points on a crystal at several volumes in VASP (6 atoms): 917 s on 16 vCPUs (AMD EPYC).", "r²SCAN+rVV10 single points on a crystal at several volumes in VASP (6 atoms): 1,004 s on 16 vCPUs (AMD EPYC).", "a search with the learned potential PET-MAD, 6 runs (60 to 61 atoms): 23 to 9,756 s each on 16 vCPUs (AMD EPYC).", "rev-vdW-DF2 relaxation of a slab in VASP, with the learned potential PET-MAD choosing the steps, 19 runs (60 to 61 atoms): 426 to 4,176 s each on 16 vCPUs (AMD EPYC, Intel Xeon).", "rev-vdW-DF2 single point on a slab in VASP, with Bader's charges by critic2, 6 runs (60 to 61 atoms): 597 to 1,109 s each on 16 vCPUs (AMD EPYC, Intel Xeon).", "RPBE, BEEF-vdW and r²SCAN+rVV10 single points on a slab in VASP, 6 runs (60 to 61 atoms): 2,307 to 5,774 s each on 16 vCPUs (AMD EPYC, Intel Xeon).", "rev-vdW-DF2 test for spin in VASP (60 atoms): 1,679 s on 16 vCPUs (Intel Xeon).", "rev-vdW-DF2 test for spin, force constants of a guest, and single point without it in VASP, 5 runs (61 atoms): 2,089 to 6,516 s each on 16 vCPUs (AMD EPYC, Intel Xeon).", "rev-vdW-DF2 search for a saddle in VASP, with the learned potential PET-MAD choosing the steps, 7 runs (61 atoms): 1,232 to 3,414 s each on 16 vCPUs (AMD EPYC, Intel Xeon).", "rev-vdW-DF2 relaxations from a saddle's two sides in VASP, with the learned potential PET-MAD choosing the steps, 2 runs (61 atoms): 3,472 to 4,610 s each on 16 vCPUs (AMD EPYC).", "rev-vdW-DF2 band between two minima in VASP, with the learned potential PET-MAD choosing the steps (61 atoms): 9,202 s on 32 vCPUs (Intel Xeon).", "rev-vdW-DF2 relaxation of a molecule, and its single points in four functionals, in VASP, 2 runs (2 to 4 atoms): 132 to 197 s each on 16 vCPUs (AMD EPYC)."]}